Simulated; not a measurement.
{"formula": "Rb3Ag4Br9", "space_group": "R-3m", "property": "optical response and colour of a metal", "method": {"name": "r²SCAN+rVV10", "program": "dft", "known_error": "In our tests on 21 metals, its reflectance near 633 nm missed the measured one by 4 percentage points in the median, but by 19 to 28 in copper, TiN and AuAl₂, and in an earlier test by 38 in VN."}, "notes": ["The spectrum is that of independent particles, without local fields or spin–orbit coupling. The free electrons' damping isn't calculated, but taken as 0.1 eV. The transitions between bands are smeared by 0.1 eV, and their lifetimes, which would smooth peaks and dips, are left out.", "A reflectance is a flat surface's at normal incidence, and the colour is that of its mirror reflection in daylight. They and ε are means over polarisations. The film is free-standing and has that mean ε, and the sunlight is AM1.5G. The sphere is far smaller than the wavelength, and a value for a range is a mean over photon energy. The dip is the lowest clear local minimum from 390 to 750 nm, and its place is only rough.", "r²SCAN+rVV10 puts the filled d bands of Ag too high, so any transitions from them begin too low, in a true metal by some tenths of an eV."], "caution": "Some of these results are doubtful; see the notes after them.", "values": {"unscreened_plasma_energy_of_free_electrons_eV": null, "polarisation_of_plasmon_and_onset": "none, as they are those of the mean ε", "lowest_plasmon_eV": null, "interband_onset_eV": null, "reflectance_percent": {"450 nm": 6, "550 nm": 3, "633 nm": 2, "650 nm": 2}, "permittivity_at_633_nm": {"ε1": 1.3, "ε2": 0.58}, "dip_in_reflectance": {"wavelength_nm": 640, "reflectance_percent": 2}, "interband_ε2": {"0.5 eV": 25, "0.75 eV": 7.7, "1 eV": 6.2, "1.25 eV": 1.4, "1.5 eV": 1.0, "2 eV": 0.53, "3 eV": 0.19, "5 eV": 1.9}, "colour_CIELAB": {"L*": 21, "a*": 0, "b*": -11, "C*": 11}, "sunlight_absorbed_by_an_opaque_piece_percent": 74, "daylight_through_a_10_nm_film_percent": 94, "width_of_hyperbolic_range_eV": 0.0, "absorption_of_a_small_sphere_in_water_um2_per_um3": {"400 to 700 nm": 3.7, "700 to 1350 nm": 26}, "mean_interband_ε2_from_800_to_2500_nm": 6.1}, "structure": {"cell": {"a": 7.433, "c": 30.573}, "sites": [["Rb", "3a", 0, 0, 0], ["Rb", "6c", 0, 0, 0.4223], ["Ag", "6c", 0, 0, 0.1669], ["Ag", "6c", 0, 0, 0.28], ["Br", "9e", 0.5, 0, 0], ["Br", "18h", 0.1635, 0.8365, 0.8937]], "relaxed_in": "r²SCAN+rVV10", "starting_structure": "a calculated one from the Alexandria database"}, "ground_state": {"method": "r²SCAN+rVV10", "program": "dft", "energy_above_hull_meV_per_atom": 33, "magnetic_order": "none"}, "notes_on_the_results": {"notes": ["In this method it is a semimetal, whose few free carriers depend on how the Fermi level is smeared. Their plasma energy comes out about 1.5 eV (1.8 across c and 0.6 along c), which is too rough to count as a value, and the plasmon gets none either.", "The mean ε₂ of the transitions between bands is already over 1 at 0.3 eV, the lowest energy that is looked at, so no onset is given. But it falls under 1 higher up. Counting only energies below 5 eV, it stays there longest from 1.62 eV, and that stretch ends at 4.29 eV.", "Between 0.5 and 5 eV, a small sphere of it in water absorbs with its most prominent peak at 1.28 eV, where its cross-section for each volume is 67 μm² per μm³ and ε is −3.3 + 0.96i for the polarisation that absorbs most. The sphere's plasmon needs ε₁ near −3.5 and a small ε₂.", "From 0.3 eV, the lowest energy that is looked at, to 0.45 eV, ε₁ is negative for one polarisation and positive for another, and that is the widest of several such stretches. But to count as hyperbolic it has to be larger in size than ε₂ in both, and no such range is 0.05 eV wide. Within that stretch it comes nearest at 0.36 eV, where ε is −21 + 43i across c and 22 + 45i along c.", "The remaining notes are on the crystal's structure and ground state.", "The crystal's relaxation began in space group R32 with 16 atoms in the primitive cell, and ended within 0.03 Å of the higher symmetry of space group R-3m.", "By the formula's charges, there are holes on its Ag or its anions, which r²SCAN+rVV10 may spread too far. So the real crystal may have moments or a gap, as most other salts with such holes do in our calculations."]}, "run_times": {"this_property": ["r²SCAN+rVV10 single point with independent-particle optics (16 atoms, 196 k-points, 215 bands, k·p interpolation between the k-points): 89 s on 16 vCPUs (Intel Xeon)."]}}